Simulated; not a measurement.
{"material": "amorphous P₀.₆Hf₀.₄O₁.₉₇N₀.₂₂ on 4H-SiC", "family": "amorphous insulators on GaN and silicon carbide", "design": {"channel": "4H-SiC", "host": "P", "guest": "Hf", "share": 0.4, "nitrogen": 0.1}, "what": "one periodic stack of amorphous P₀.₆Hf₀.₄O₁.₉₇N₀.₂₂ and 4H-SiC(0001), with two interfaces", "formula": "Hf12C120H24N8O69P18Si120", "method": "Quenched from the melt with the learned potential PET-MAD, and partly relaxed in r²SCAN with the channel's inner planes held. The barriers use this stack's line-up, HSE06 edges for the channel, and dielectric-dependent PBE0 edges for the vibrating glass. The channel is two mirrored halves, whose backs are capped with hydrogen and face each other across a gap.", "check_against_measurements": {"summary": "Barriers for holes were compared with 18 photoemission values from three groups, mostly of simple oxides on GaN. A change of insulator within one group's values was 0.63 eV off, against 1.03 eV for predicting no change, but among the metal oxides alone it was hardly better than predicting no change. Barriers for electrons failed the same check (1.6 eV off, no better than no change), and oxynitrides, the interface's own dipole and the other properties are unchecked.", "properties": {"barrier for holes": {"bar": "missed, with an error in a change of 0.63 eV, where 0.5 was allowed and predicting no change gives 1.03", "least_change_taken_as_resolved": "0.65 eV"}}, "failed": {"barrier for electrons": "an error in a change of 1.63 eV, against a bar of 0.50 and 1.60 for predicting no change"}}, "known_limit": "Against 12 measured cases on GaN and SiC, ten of this method's conduction edges were within about 0.8 eV, as often high as low. MgO's was about 3 eV too low, and that of an oxide of Al and Ti 1.5 eV too high. So a change in the barrier for electrons between insulators was no better than predicting none.", "caveats": ["By our own rule, a cell is partly crystallised if its cations' strongest Bragg peak is over half a perfect crystal's. Glassy ones have 0.15 to 0.4 of it, and some lie between.", "The hybrid's gaps of these glasses can miss those of real films by about 2 eV either way. Silica's is 9.9 eV against a measured 8.9 (Afanas'ev and Stesmans, 2000), and MgO's barriers on GaN are 2.3 eV for holes and 0.1 for electrons, against a measured 1.2 and 2.8 (Supardan and colleagues, 2019)."], "quench_ps": 13.8, "partly_crystallised": false, "strongest_bragg_peak_of_the_cations": 0.29, "barriers_ev": {"electrons": 3.284, "holes": 1.229}, "r2scan_gap_at_one_k_point_ev": 1.647, "largest_force_left_ev_angstrom": 0.102, "structure_from_learned_potential": {"lattice_angstrom": [[9.228, 5.328, 0.0], [-9.228, 5.328, 0.0], [0.0, 0.0, 44.982]], "sites_fractional": [["Si", 0.9969, 0.5001, 0.6112], ["Si", 0.1582, 0.8311, 0.609], ["Si", 0.9988, 0.0021, 0.6078], ["Si", 0.1658, 0.3349, 0.6018], ["Si", 0.3297, 0.67, 0.612], ["Si", 0.337, 0.172, 0.61], ["Si", 0.5049, 0.501, 0.61], ["Si", 0.6635, 0.8313, 0.6071], ["Si", 0.5034, 0.0033, 0.61], ["Si", 0.6678, 0.3325, 0.6096], ["Si", 0.8292, 0.6693, 0.6087], ["Si", 0.8323, 0.1686, 0.6097], ["C", 0.1639, 0.6664, 0.5963], ["C", 0.3316, 0.9999, 0.5973], ["C", 0.1675, 0.168, 0.5949], ["C", 0.3351, 0.5031, 0.5973], ["C", 0.4968, 0.8334, 0.596], ["C", 0.501, 0.3352, 0.5949], ["C", 0.6642, 0.6663, 0.5937], ["C", 0.8315, 0.0008, 0.5955], ["C", 0.6665, 0.1661, 0.5946], ["C", 0.8338, 0.5036, 0.5959], ["C", 0.9959, 0.835, 0.5944], ["C", 0.9996, 0.3356, 0.5949], ["Si", 0.166, 0.6667, 0.5539], ["Si", 0.3336, 0.0001, 0.554], ["Si", 0.1671, 0.1666, 0.5523], ["Si", 0.3344, 0.5014, 0.5532], ["Si", 0.499, 0.8336, 0.5536], ["Si", 0.5008, 0.334, 0.5534], ["Si", 0.6664, 0.6659, 0.5525], ["Si", 0.8325, 0.9998, 0.5532], ["Si", 0.6662, 0.1661, 0.5533], ["Si", 0.8335, 0.501, 0.5538], ["Si", 0.9988, 0.8329, 0.5528], ["Si", 0.9993, 0.3339, 0.5526], ["C", 0.1667, 0.5, 0.5394], ["C", 0.3333, 0.8333, 0.5394], ["C", 0.1667, 1.0, 0.5394], ["C", 0.3333, 0.3333, 0.5394], ["C", 0.5, 0.6667, 0.5394], ["C", 0.5, 0.1667, 0.5394], ["C", 0.6667, 0.5, 0.5394], ["C", 0.8333, 0.8333, 0.5394], ["C", 0.6667, 1.0, 0.5394], ["C", 0.8333, 0.3333, 0.5394], ["C", 0.0, 0.6667, 0.5394], ["C", 0.0, 0.1667, 0.5394], ["Si", 0.1667, 0.5, 0.4973], ["Si", 0.3333, 0.8333, 0.4973], ["Si", 0.1667, 1.0, 0.4973], ["Si", 0.3333, 0.3333, 0.4973], ["Si", 0.5, 0.6667, 0.4973], ["Si", 0.5, 0.1667, 0.4973], ["Si", 0.6667, 0.5, 0.4973], ["Si", 0.8333, 0.8333, 0.4973], ["Si", 0.6667, 1.0, 0.4973], ["Si", 0.8333, 0.3333, 0.4973], ["Si", 0.0, 0.6667, 0.4973], ["Si", 0.0, 0.1667, 0.4973], ["C", 0.1667, 0.6667, 0.4833], ["C", 0.3333, 0.0, 0.4833], ["C", 0.1667, 0.1667, 0.4833], ["C", 0.3333, 0.5, 0.4833], ["C", 0.5, 0.8333, 0.4833], ["C", 0.5, 0.3333, 0.4833], ["C", 0.6667, 0.6667, 0.4833], ["C", 0.8333, 0.0, 0.4833], ["C", 0.6667, 0.1667, 0.4833], ["C", 0.8333, 0.5, 0.4833], ["C", 0.0, 0.8333, 0.4833], ["C", 0.0, 0.3333, 0.4833], ["Si", 0.1667, 0.6667, 0.4413], ["Si", 0.3333, 0.0, 0.4413], ["Si", 0.1667, 0.1667, 0.4413], ["Si", 0.3333, 0.5, 0.4413], ["Si", 0.5, 0.8333, 0.4413], ["Si", 0.5, 0.3333, 0.4413], ["Si", 0.6667, 0.6667, 0.4413], ["Si", 0.8333, 0.0, 0.4413], ["Si", 0.6667, 0.1667, 0.4413], ["Si", 0.8333, 0.5, 0.4413], ["Si", 0.0, 0.8333, 0.4413], ["Si", 0.0, 0.3333, 0.4413], ["C", 1.0, 0.5, 0.4274], ["C", 0.1667, 0.8333, 0.4274], ["C", 0.0, 0.0, 0.4274], ["C", 0.1667, 0.3333, 0.4274], ["C", 0.3333, 0.6667, 0.4274], ["C", 0.3333, 0.1667, 0.4274], ["C", 0.5, 0.5, 0.4274], ["C", 0.6667, 0.8333, 0.4274], ["C", 0.5, 1.0, 0.4274], ["C", 0.6667, 0.3333, 0.4274], ["C", 0.8333, 0.6667, 0.4274], ["C", 0.8333, 0.1667, 0.4274], ["Si", 1.0, 0.5, 0.3853], ["Si", 0.1667, 0.8333, 0.3853], ["Si", 0.0, 0.0, 0.3853], ["Si", 0.1667, 0.3333, 0.3853], ["Si", 0.3333, 0.6667, 0.3853], ["Si", 0.3333, 0.1667, 0.3853], ["Si", 0.5, 0.5, 0.3853], ["Si", 0.6667, 0.8333, 0.3853], ["Si", 0.5, 1.0, 0.3853], ["Si", 0.6667, 0.3333, 0.3853], ["Si", 0.8333, 0.6667, 0.3853], ["Si", 0.8333, 0.1667, 0.3853], ["C", 0.1667, 0.6667, 0.3713], ["C", 0.3333, 0.0, 0.3713], ["C", 0.1667, 0.1667, 0.3713], ["C", 0.3333, 0.5, 0.3713], ["C", 0.5, 0.8333, 0.3713], ["C", 0.5, 0.3333, 0.3713], ["C", 0.6667, 0.6667, 0.3713], ["C", 0.8333, 0.0, 0.3713], ["C", 0.6667, 0.1667, 0.3713], ["C", 0.8333, 0.5, 0.3713], ["C", 0.0, 0.8333, 0.3713], ["C", 0.0, 0.3333, 0.3713], ["H", 0.1667, 0.6667, 0.3475], ["H", 0.3333, 0.0, 0.3475], ["H", 0.1667, 0.1667, 0.3475], ["H", 0.3333, 0.5, 0.3475], ["H", 0.5, 0.8333, 0.3475], ["H", 0.5, 0.3333, 0.3475], ["H", 0.6667, 0.6667, 0.3475], ["H", 0.8333, 0.0, 0.3475], ["H", 0.6667, 0.1667, 0.3475], ["H", 0.8333, 0.5, 0.3475], ["H", 0.0, 0.8333, 0.3475], ["H", 0.0, 0.3333, 0.3475], ["Si", 0.9971, 0.4989, 0.0012], ["Si", 0.1628, 0.8274, 0.003], ["Si", 0.0049, 0.992, 0.997], ["Si", 0.171, 0.3426, 0.9989], ["Si", 0.3346, 0.6662, 0.0001], ["Si", 0.3322, 0.1704, 0.9984], ["Si", 0.4979, 0.4995, 0.0001], ["Si", 0.666, 0.8334, 0.0071], ["Si", 0.4977, 0.0017, 0.9977], ["Si", 0.6654, 0.3374, 0.0011], ["Si", 0.8361, 0.666, 0.0003], ["Si", 0.8382, 0.1699, 0.9974], ["C", 0.1677, 0.6622, 0.0149], ["C", 0.3327, 0.0022, 0.0129], ["C", 0.1641, 0.1673, 0.0117], ["C", 0.3365, 0.5028, 0.0149], ["C", 0.5, 0.8363, 0.0138], ["C", 0.4965, 0.3333, 0.0144], ["C", 0.6669, 0.6662, 0.0138], ["C", 0.837, 0.0008, 0.0108], ["C", 0.6689, 0.167, 0.0116], ["C", 0.8334, 0.501, 0.0153], ["C", 0.9978, 0.8316, 0.0156], ["C", 0.9994, 0.3323, 0.0134], ["Si", 0.1664, 0.6649, 0.0564], ["Si", 0.3337, 0.0016, 0.0555], ["Si", 0.1665, 0.1666, 0.0548], ["Si", 0.3334, 0.4999, 0.0562], ["Si", 0.4993, 0.8339, 0.0565], ["Si", 0.4983, 0.3328, 0.0561], ["Si", 0.6665, 0.6659, 0.0567], ["Si", 0.8351, 0.0012, 0.0558], ["Si", 0.6675, 0.167, 0.055], ["Si", 0.8339, 0.5006, 0.0565], ["Si", 0.9996, 0.8333, 0.0565], ["Si", 0.9995, 0.3329, 0.0557], ["C", 0.1667, 0.5, 0.0698], ["C", 0.3333, 0.8333, 0.0698], ["C", 0.1667, 1.0, 0.0698], ["C", 0.3333, 0.3333, 0.0698], ["C", 0.5, 0.6667, 0.0698], ["C", 0.5, 0.1667, 0.0698], ["C", 0.6667, 0.5, 0.0698], ["C", 0.8333, 0.8333, 0.0698], ["C", 0.6667, 1.0, 0.0698], ["C", 0.8333, 0.3333, 0.0698], ["C", 0.0, 0.6667, 0.0698], ["C", 0.0, 0.1667, 0.0698], ["Si", 0.1667, 0.5, 0.1119], ["Si", 0.3333, 0.8333, 0.1119], ["Si", 0.1667, 1.0, 0.1119], ["Si", 0.3333, 0.3333, 0.1119], ["Si", 0.5, 0.6667, 0.1119], ["Si", 0.5, 0.1667, 0.1119], ["Si", 0.6667, 0.5, 0.1119], ["Si", 0.8333, 0.8333, 0.1119], ["Si", 0.6667, 1.0, 0.1119], ["Si", 0.8333, 0.3333, 0.1119], ["Si", 0.0, 0.6667, 0.1119], ["Si", 0.0, 0.1667, 0.1119], ["C", 0.1667, 0.6667, 0.126], ["C", 0.3333, 0.0, 0.126], ["C", 0.1667, 0.1667, 0.126], ["C", 0.3333, 0.5, 0.126], ["C", 0.5, 0.8333, 0.126], ["C", 0.5, 0.3333, 0.126], ["C", 0.6667, 0.6667, 0.126], ["C", 0.8333, 0.0, 0.126], ["C", 0.6667, 0.1667, 0.126], ["C", 0.8333, 0.5, 0.126], ["C", 0.0, 0.8333, 0.126], ["C", 0.0, 0.3333, 0.126], ["Si", 0.1667, 0.6667, 0.1679], ["Si", 0.3333, 0.0, 0.1679], ["Si", 0.1667, 0.1667, 0.1679], ["Si", 0.3333, 0.5, 0.1679], ["Si", 0.5, 0.8333, 0.1679], ["Si", 0.5, 0.3333, 0.1679], ["Si", 0.6667, 0.6667, 0.1679], ["Si", 0.8333, 0.0, 0.1679], ["Si", 0.6667, 0.1667, 0.1679], ["Si", 0.8333, 0.5, 0.1679], ["Si", 0.0, 0.8333, 0.1679], ["Si", 0.0, 0.3333, 0.1679], ["C", 1.0, 0.5, 0.1818], ["C", 0.1667, 0.8333, 0.1818], ["C", 0.0, 0.0, 0.1818], ["C", 0.1667, 0.3333, 0.1818], ["C", 0.3333, 0.6667, 0.1818], ["C", 0.3333, 0.1667, 0.1818], ["C", 0.5, 0.5, 0.1818], ["C", 0.6667, 0.8333, 0.1818], ["C", 0.5, 1.0, 0.1818], ["C", 0.6667, 0.3333, 0.1818], ["C", 0.8333, 0.6667, 0.1818], ["C", 0.8333, 0.1667, 0.1818], ["Si", 1.0, 0.5, 0.2239], ["Si", 0.1667, 0.8333, 0.2239], ["Si", 0.0, 0.0, 0.2239], ["Si", 0.1667, 0.3333, 0.2239], ["Si", 0.3333, 0.6667, 0.2239], ["Si", 0.3333, 0.1667, 0.2239], ["Si", 0.5, 0.5, 0.2239], ["Si", 0.6667, 0.8333, 0.2239], ["Si", 0.5, 1.0, 0.2239], ["Si", 0.6667, 0.3333, 0.2239], ["Si", 0.8333, 0.6667, 0.2239], ["Si", 0.8333, 0.1667, 0.2239], ["C", 0.1667, 0.6667, 0.2379], ["C", 0.3333, 0.0, 0.2379], ["C", 0.1667, 0.1667, 0.2379], ["C", 0.3333, 0.5, 0.2379], ["C", 0.5, 0.8333, 0.2379], ["C", 0.5, 0.3333, 0.2379], ["C", 0.6667, 0.6667, 0.2379], ["C", 0.8333, 0.0, 0.2379], ["C", 0.6667, 0.1667, 0.2379], ["C", 0.8333, 0.5, 0.2379], ["C", 0.0, 0.8333, 0.2379], ["C", 0.0, 0.3333, 0.2379], ["H", 0.1667, 0.6667, 0.2617], ["H", 0.3333, 0.0, 0.2617], ["H", 0.1667, 0.1667, 0.2617], ["H", 0.3333, 0.5, 0.2617], ["H", 0.5, 0.8333, 0.2617], ["H", 0.5, 0.3333, 0.2617], ["H", 0.6667, 0.6667, 0.2617], ["H", 0.8333, 0.0, 0.2617], ["H", 0.6667, 0.1667, 0.2617], ["H", 0.8333, 0.5, 0.2617], ["H", 0.0, 0.8333, 0.2617], ["H", 0.0, 0.3333, 0.2617], ["O", 0.0099, 0.9612, 0.9618], ["O", 0.9083, 0.0352, 0.8566], ["P", 0.4061, 0.6997, 0.7587], ["O", 0.2184, 0.5402, 0.8453], ["O", 0.4929, 0.8646, 0.6938], ["O", 0.1358, 0.7941, 0.9687], ["O", 0.2659, 0.8906, 0.9232], ["O", 0.745, 0.7202, 0.8667], ["P", 0.9123, 0.1963, 0.9264], ["O", 0.4798, 0.1185, 0.6924], ["O", 0.6936, 0.093, 0.6917], ["O", 0.6577, 0.0331, 0.8568], ["O", 0.1707, 0.0561, 0.8385], ["P", 0.0245, 0.0299, 0.6781], ["O", 0.234, 0.3599, 0.8116], ["O", 0.4289, 0.3186, 0.7116], ["O", 0.2868, 0.878, 0.6824], ["O", 0.3534, 0.6751, 0.9643], ["N", 0.4956, 0.995, 0.9605], ["N", 0.5067, 0.9958, 0.9008], ["O", 0.952, 0.1415, 0.7837], ["O", 0.8401, 0.6745, 0.9121], ["O", 0.6563, 0.3571, 0.9665], ["P", 0.6581, 0.1343, 0.7694], ["Hf", 0.6676, 0.4936, 0.9351], ["O", 0.8771, 0.9967, 0.6883], ["N", 0.4945, 0.665, 0.8588], ["N", 0.6484, 0.09, 0.8027], ["O", 0.2282, 0.0888, 0.9108], ["O", 0.6575, 0.8067, 0.6438], ["P", 0.4223, 0.9569, 0.9301], ["O", 0.1281, 0.1994, 0.6835], ["O", 0.3501, 0.797, 0.8542], ["Hf", 0.304, 0.3344, 0.7707], ["O", 0.7293, 0.0455, 0.7521], ["O", 0.06, 0.6321, 0.92], ["O", 0.9994, 0.1313, 0.9166], ["O", 0.0169, 0.0184, 0.6436], ["O", 0.1076, 0.8115, 0.6439], ["Hf", 0.697, 0.9012, 0.713], ["O", 0.0662, 0.6726, 0.6919], ["O", 0.328, 0.1803, 0.9614], ["O", 0.5001, 0.3703, 0.7683], ["O", 0.8047, 0.4204, 0.9201], ["P", 0.8356, 0.9975, 0.7708], ["O", 0.4221, 0.12, 0.8238], ["P", 0.8825, 0.7138, 0.8784], ["O", 0.5171, 0.0013, 0.6467], ["P", 0.3406, 0.224, 0.9273], ["O", 0.2343, 0.8989, 0.8053], ["O", 0.4986, 0.2908, 0.9182], ["O", 0.9137, 0.6225, 0.8595], ["O", 0.1888, 0.3832, 0.9642], ["O", 0.6708, 0.7077, 0.6916], ["Hf", 0.8288, 0.3274, 0.6741], ["O", 0.8281, 0.6578, 0.9643], ["N", 0.6709, 0.3229, 0.6462], ["N", 0.0747, 0.9286, 0.6918], ["O", 0.8093, 0.6881, 0.6457], ["Hf", 0.3468, 0.5309, 0.9352], ["O", 0.2343, 0.4664, 0.6934], ["O", 0.5105, 0.0818, 0.7537], ["O", 0.9937, 0.3147, 0.832], ["O", 0.3594, 0.5455, 0.7676], ["O", 0.2967, 0.6955, 0.7356], ["P", 0.1224, 0.3184, 0.7055], ["O", 0.3029, 0.6185, 0.8983], ["Hf", 0.0487, 0.8287, 0.9342], ["O", 0.7615, 0.9102, 0.7985], ["O", 0.9741, 0.3039, 0.7034], ["Hf", 0.4371, 0.9349, 0.8183], ["Hf", 0.2691, 0.6777, 0.6911], ["O", 0.5612, 0.5996, 0.9102], ["P", 0.2635, 0.0528, 0.8128], ["N", 0.5321, 0.5195, 0.6486], ["Hf", 0.5088, 0.321, 0.6724], ["P", 0.1264, 0.8267, 0.6787], ["P", 0.6124, 0.7166, 0.8841], ["Hf", 0.8317, 0.104, 0.8253], ["O", 0.7474, 0.2923, 0.7603], ["O", 0.5037, 0.5097, 0.9634], ["O", 0.8599, 0.1708, 0.9595], ["P", 0.9581, 0.4835, 0.9307], ["O", 0.2971, 0.3361, 0.92], ["O", 0.2424, 0.1278, 0.7859], ["O", 0.9855, 0.4812, 0.6467], ["O", 0.7776, 0.146, 0.906], ["O", 0.5538, 0.7634, 0.7431], ["Hf", 0.5652, 0.2878, 0.7369], ["P", 0.1547, 0.3745, 0.8379], ["O", 0.8449, 0.1846, 0.6447], ["O", 0.3224, 0.6713, 0.6476], ["P", 0.6634, 0.6746, 0.6589], ["O", 0.0026, 0.3661, 0.9203], ["N", 0.666, 0.8676, 0.9003], ["P", 0.6488, 0.9993, 0.8902], ["O", 0.3417, 0.1898, 0.6454], ["O", 0.9722, 0.4785, 0.965], ["O", 0.0129, 0.8693, 0.8861], ["O", 0.7053, 0.3807, 0.7022], ["Hf", 0.0898, 0.0904, 0.8755], ["O", 0.4144, 0.7903, 0.7859], ["P", 0.5333, 0.0193, 0.6812], ["O", 0.178, 0.3054, 0.8654], ["O", 0.8572, 0.9212, 0.7448], ["O", 0.1597, 0.2862, 0.736], ["P", 0.3469, 0.6597, 0.8653]]}, "structure_after_r2scan": {"lattice_angstrom": [[9.228, 5.328, 0.0], [-9.228, 5.328, 0.0], [0.0, 0.0, 44.982]], "sites_fractional": [["Si", 0.9985, 0.5, 0.6112], ["Si", 0.1592, 0.8304, 0.6091], ["Si", 0.0007, 0.0025, 0.6083], ["Si", 0.1665, 0.3344, 0.6022], ["Si", 0.3306, 0.6688, 0.6119], ["Si", 0.3386, 0.1723, 0.6105], ["Si", 0.5058, 0.4996, 0.6106], ["Si", 0.6643, 0.8305, 0.6074], ["Si", 0.5052, 0.0017, 0.6097], ["Si", 0.6685, 0.3313, 0.6102], ["Si", 0.8308, 0.6694, 0.6088], ["Si", 0.834, 0.1681, 0.6097], ["C", 0.1651, 0.6664, 0.5962], ["C", 0.3329, 0.9995, 0.5977], ["C", 0.1687, 0.1678, 0.595], ["C", 0.3361, 0.5022, 0.5973], ["C", 0.498, 0.8323, 0.5957], ["C", 0.5023, 0.3345, 0.5951], ["C", 0.6652, 0.6658, 0.5938], ["C", 0.8328, 0.9999, 0.5958], ["C", 0.6678, 0.1657, 0.5946], ["C", 0.8345, 0.5031, 0.5962], ["C", 0.9975, 0.8354, 0.5946], ["C", 0.0006, 0.3352, 0.5947], ["Si", 0.1662, 0.6666, 0.554], ["Si", 0.3339, 0.0, 0.5543], ["Si", 0.1673, 0.1666, 0.5526], ["Si", 0.3345, 0.5009, 0.5534], ["Si", 0.4991, 0.8332, 0.5536], ["Si", 0.5011, 0.3339, 0.5537], ["Si", 0.6664, 0.6656, 0.5528], ["Si", 0.8326, 0.9996, 0.5535], ["Si", 0.6665, 0.1661, 0.5534], ["Si", 0.8336, 0.501, 0.554], ["Si", 0.9987, 0.833, 0.553], ["Si", 0.9995, 0.3338, 0.5527], ["C", 0.1667, 0.5, 0.5394], ["C", 0.3333, 0.8333, 0.5394], ["C", 0.1667, 1.0, 0.5394], ["C", 0.3333, 0.3333, 0.5394], ["C", 0.5, 0.6667, 0.5394], ["C", 0.5, 0.1667, 0.5394], ["C", 0.6667, 0.5, 0.5394], ["C", 0.8333, 0.8333, 0.5394], ["C", 0.6667, 1.0, 0.5394], ["C", 0.8333, 0.3333, 0.5394], ["C", 0.0, 0.6667, 0.5394], ["C", 0.0, 0.1667, 0.5394], ["Si", 0.1667, 0.5, 0.4973], ["Si", 0.3333, 0.8333, 0.4973], ["Si", 0.1667, 1.0, 0.4973], ["Si", 0.3333, 0.3333, 0.4973], ["Si", 0.5, 0.6667, 0.4973], ["Si", 0.5, 0.1667, 0.4973], ["Si", 0.6667, 0.5, 0.4973], ["Si", 0.8333, 0.8333, 0.4973], ["Si", 0.6667, 1.0, 0.4973], ["Si", 0.8333, 0.3333, 0.4973], ["Si", 0.0, 0.6667, 0.4973], ["Si", 0.0, 0.1667, 0.4973], ["C", 0.1667, 0.6667, 0.4833], ["C", 0.3333, 0.0, 0.4833], ["C", 0.1667, 0.1667, 0.4833], ["C", 0.3333, 0.5, 0.4833], ["C", 0.5, 0.8333, 0.4833], ["C", 0.5, 0.3333, 0.4833], ["C", 0.6667, 0.6667, 0.4833], ["C", 0.8333, 0.0, 0.4833], ["C", 0.6667, 0.1667, 0.4833], ["C", 0.8333, 0.5, 0.4833], ["C", 0.0, 0.8333, 0.4833], ["C", 0.0, 0.3333, 0.4833], ["Si", 0.1667, 0.6667, 0.4413], ["Si", 0.3333, 0.0, 0.4413], ["Si", 0.1667, 0.1667, 0.4413], ["Si", 0.3333, 0.5, 0.4413], ["Si", 0.5, 0.8333, 0.4413], ["Si", 0.5, 0.3333, 0.4413], ["Si", 0.6667, 0.6667, 0.4413], ["Si", 0.8333, 0.0, 0.4413], ["Si", 0.6667, 0.1667, 0.4413], ["Si", 0.8333, 0.5, 0.4413], ["Si", 0.0, 0.8333, 0.4413], ["Si", 0.0, 0.3333, 0.4413], ["C", 1.0, 0.5, 0.4274], ["C", 0.1667, 0.8333, 0.4274], ["C", 0.0, 0.0, 0.4274], ["C", 0.1667, 0.3333, 0.4274], ["C", 0.3333, 0.6667, 0.4274], ["C", 0.3333, 0.1667, 0.4274], ["C", 0.5, 0.5, 0.4274], ["C", 0.6667, 0.8333, 0.4274], ["C", 0.5, 1.0, 0.4274], ["C", 0.6667, 0.3333, 0.4274], ["C", 0.8333, 0.6667, 0.4274], ["C", 0.8333, 0.1667, 0.4274], ["Si", 1.0, 0.5, 0.3853], ["Si", 0.1667, 0.8333, 0.3853], ["Si", 0.0, 0.0, 0.3853], ["Si", 0.1667, 0.3333, 0.3853], ["Si", 0.3333, 0.6667, 0.3853], ["Si", 0.3333, 0.1667, 0.3853], ["Si", 0.5, 0.5, 0.3853], ["Si", 0.6667, 0.8333, 0.3853], ["Si", 0.5, 1.0, 0.3853], ["Si", 0.6667, 0.3333, 0.3853], ["Si", 0.8333, 0.6667, 0.3853], ["Si", 0.8333, 0.1667, 0.3853], ["C", 0.1667, 0.6667, 0.3713], ["C", 0.3333, 0.0, 0.3713], ["C", 0.1667, 0.1667, 0.3713], ["C", 0.3333, 0.5, 0.3713], ["C", 0.5, 0.8333, 0.3713], ["C", 0.5, 0.3333, 0.3713], ["C", 0.6667, 0.6667, 0.3713], ["C", 0.8333, 0.0, 0.3713], ["C", 0.6667, 0.1667, 0.3713], ["C", 0.8333, 0.5, 0.3713], ["C", 0.0, 0.8333, 0.3713], ["C", 0.0, 0.3333, 0.3713], ["H", 0.1667, 0.6667, 0.3475], ["H", 0.3333, 0.0, 0.3475], ["H", 0.1667, 0.1667, 0.3475], ["H", 0.3333, 0.5, 0.3475], ["H", 0.5, 0.8333, 0.3475], ["H", 0.5, 0.3333, 0.3475], ["H", 0.6667, 0.6667, 0.3475], ["H", 0.8333, 0.0, 0.3475], ["H", 0.6667, 0.1667, 0.3475], ["H", 0.8333, 0.5, 0.3475], ["H", 0.0, 0.8333, 0.3475], ["H", 0.0, 0.3333, 0.3475], ["Si", 0.9967, 0.4971, 0.001], ["Si", 0.1622, 0.8253, 0.0027], ["Si", 0.005, 0.9913, 0.9971], ["Si", 0.1708, 0.3425, 0.9988], ["Si", 0.3351, 0.6656, 0.0002], ["Si", 0.332, 0.1691, 0.9981], ["Si", 0.4983, 0.4988, 0.0001], ["Si", 0.6658, 0.8327, 0.0066], ["Si", 0.497, 0.0004, 0.9977], ["Si", 0.6653, 0.3363, 0.001], ["Si", 0.8368, 0.6656, 0.0002], ["Si", 0.8376, 0.1685, 0.9973], ["C", 0.1677, 0.6607, 0.015], ["C", 0.3316, 0.0009, 0.0127], ["C", 0.1647, 0.1674, 0.0115], ["C", 0.3368, 0.5019, 0.015], ["C", 0.5003, 0.836, 0.0139], ["C", 0.4963, 0.3318, 0.0144], ["C", 0.6675, 0.6659, 0.0137], ["C", 0.8369, 0.0, 0.0109], ["C", 0.6686, 0.1662, 0.0117], ["C", 0.8337, 0.5002, 0.0152], ["C", 0.9983, 0.8311, 0.0157], ["C", 0.9989, 0.3309, 0.0135], ["Si", 0.1664, 0.6644, 0.0563], ["Si", 0.3333, 0.0013, 0.0552], ["Si", 0.1666, 0.1665, 0.0546], ["Si", 0.3335, 0.4997, 0.0561], ["Si", 0.4994, 0.8337, 0.0564], ["Si", 0.4979, 0.3324, 0.0558], ["Si", 0.6666, 0.6659, 0.0565], ["Si", 0.8348, 0.0008, 0.0557], ["Si", 0.6675, 0.1668, 0.0549], ["Si", 0.8341, 0.5005, 0.0563], ["Si", 0.9997, 0.833, 0.0564], ["Si", 0.9994, 0.3327, 0.0555], ["C", 0.1667, 0.5, 0.0698], ["C", 0.3333, 0.8333, 0.0698], ["C", 0.1667, 1.0, 0.0698], ["C", 0.3333, 0.3333, 0.0698], ["C", 0.5, 0.6667, 0.0698], ["C", 0.5, 0.1667, 0.0698], ["C", 0.6667, 0.5, 0.0698], ["C", 0.8333, 0.8333, 0.0698], ["C", 0.6667, 1.0, 0.0698], ["C", 0.8333, 0.3333, 0.0698], ["C", 0.0, 0.6667, 0.0698], ["C", 0.0, 0.1667, 0.0698], ["Si", 0.1667, 0.5, 0.1119], ["Si", 0.3333, 0.8333, 0.1119], ["Si", 0.1667, 1.0, 0.1119], ["Si", 0.3333, 0.3333, 0.1119], ["Si", 0.5, 0.6667, 0.1119], ["Si", 0.5, 0.1667, 0.1119], ["Si", 0.6667, 0.5, 0.1119], ["Si", 0.8333, 0.8333, 0.1119], ["Si", 0.6667, 1.0, 0.1119], ["Si", 0.8333, 0.3333, 0.1119], ["Si", 0.0, 0.6667, 0.1119], ["Si", 0.0, 0.1667, 0.1119], ["C", 0.1667, 0.6667, 0.126], ["C", 0.3333, 0.0, 0.126], ["C", 0.1667, 0.1667, 0.126], ["C", 0.3333, 0.5, 0.126], ["C", 0.5, 0.8333, 0.126], ["C", 0.5, 0.3333, 0.126], ["C", 0.6667, 0.6667, 0.126], ["C", 0.8333, 0.0, 0.126], ["C", 0.6667, 0.1667, 0.126], ["C", 0.8333, 0.5, 0.126], ["C", 0.0, 0.8333, 0.126], ["C", 0.0, 0.3333, 0.126], ["Si", 0.1667, 0.6667, 0.1679], ["Si", 0.3333, 0.0, 0.1679], ["Si", 0.1667, 0.1667, 0.1679], ["Si", 0.3333, 0.5, 0.1679], ["Si", 0.5, 0.8333, 0.1679], ["Si", 0.5, 0.3333, 0.1679], ["Si", 0.6667, 0.6667, 0.1679], ["Si", 0.8333, 0.0, 0.1679], ["Si", 0.6667, 0.1667, 0.1679], ["Si", 0.8333, 0.5, 0.1679], ["Si", 0.0, 0.8333, 0.1679], ["Si", 0.0, 0.3333, 0.1679], ["C", 1.0, 0.5, 0.1818], ["C", 0.1667, 0.8333, 0.1818], ["C", 0.0, 0.0, 0.1818], ["C", 0.1667, 0.3333, 0.1818], ["C", 0.3333, 0.6667, 0.1818], ["C", 0.3333, 0.1667, 0.1818], ["C", 0.5, 0.5, 0.1818], ["C", 0.6667, 0.8333, 0.1818], ["C", 0.5, 1.0, 0.1818], ["C", 0.6667, 0.3333, 0.1818], ["C", 0.8333, 0.6667, 0.1818], ["C", 0.8333, 0.1667, 0.1818], ["Si", 1.0, 0.5, 0.2239], ["Si", 0.1667, 0.8333, 0.2239], ["Si", 0.0, 0.0, 0.2239], ["Si", 0.1667, 0.3333, 0.2239], ["Si", 0.3333, 0.6667, 0.2239], ["Si", 0.3333, 0.1667, 0.2239], ["Si", 0.5, 0.5, 0.2239], ["Si", 0.6667, 0.8333, 0.2239], ["Si", 0.5, 1.0, 0.2239], ["Si", 0.6667, 0.3333, 0.2239], ["Si", 0.8333, 0.6667, 0.2239], ["Si", 0.8333, 0.1667, 0.2239], ["C", 0.1667, 0.6667, 0.2379], ["C", 0.3333, 0.0, 0.2379], ["C", 0.1667, 0.1667, 0.2379], ["C", 0.3333, 0.5, 0.2379], ["C", 0.5, 0.8333, 0.2379], ["C", 0.5, 0.3333, 0.2379], ["C", 0.6667, 0.6667, 0.2379], ["C", 0.8333, 0.0, 0.2379], ["C", 0.6667, 0.1667, 0.2379], ["C", 0.8333, 0.5, 0.2379], ["C", 0.0, 0.8333, 0.2379], ["C", 0.0, 0.3333, 0.2379], ["H", 0.1667, 0.6667, 0.2617], ["H", 0.3333, 0.0, 0.2617], ["H", 0.1667, 0.1667, 0.2617], ["H", 0.3333, 0.5, 0.2617], ["H", 0.5, 0.8333, 0.2617], ["H", 0.5, 0.3333, 0.2617], ["H", 0.6667, 0.6667, 0.2617], ["H", 0.8333, 0.0, 0.2617], ["H", 0.6667, 0.1667, 0.2617], ["H", 0.8333, 0.5, 0.2617], ["H", 0.0, 0.8333, 0.2617], ["H", 0.0, 0.3333, 0.2617], ["O", 0.0097, 0.9578, 0.9619], ["O", 0.9073, 0.0342, 0.8577], ["P", 0.4105, 0.7086, 0.7594], ["O", 0.216, 0.537, 0.846], ["O", 0.4971, 0.8613, 0.6933], ["O", 0.1282, 0.7822, 0.969], ["O", 0.2601, 0.8916, 0.9245], ["O", 0.7433, 0.7171, 0.8666], ["P", 0.9085, 0.1886, 0.9262], ["O", 0.4842, 0.1144, 0.6905], ["O", 0.6978, 0.0898, 0.6916], ["O", 0.6515, 0.0249, 0.8568], ["O", 0.1673, 0.051, 0.8374], ["P", 0.0322, 0.0319, 0.6786], ["O", 0.2396, 0.3636, 0.8118], ["O", 0.4424, 0.317, 0.7152], ["O", 0.2939, 0.8767, 0.6801], ["O", 0.3567, 0.6755, 0.9645], ["N", 0.4935, 0.993, 0.9606], ["N", 0.5009, 0.9882, 0.9012], ["O", 0.9544, 0.1354, 0.7848], ["O", 0.8351, 0.6639, 0.9112], ["O", 0.6559, 0.3562, 0.9665], ["P", 0.6719, 0.1493, 0.77], ["Hf", 0.6649, 0.4887, 0.9347], ["O", 0.8849, 0.9975, 0.6892], ["N", 0.492, 0.6592, 0.8584], ["N", 0.6557, 0.1012, 0.8032], ["O", 0.2361, 0.0943, 0.9089], ["O", 0.657, 0.804, 0.644], ["P", 0.417, 0.9528, 0.9305], ["O", 0.1362, 0.2004, 0.6849], ["O", 0.3505, 0.7946, 0.8542], ["Hf", 0.3216, 0.3499, 0.7714], ["O", 0.7323, 0.0503, 0.7527], ["O", 0.0565, 0.6241, 0.9202], ["O", 0.997, 0.1246, 0.9169], ["O", 0.022, 0.022, 0.6441], ["O", 0.1052, 0.8065, 0.6438], ["Hf", 0.7019, 0.9017, 0.7133], ["O", 0.0745, 0.6744, 0.6923], ["O", 0.3279, 0.1778, 0.9609], ["O", 0.5262, 0.4104, 0.7707], ["O", 0.8003, 0.4118, 0.9202], ["P", 0.8331, 0.9953, 0.7718], ["O", 0.4275, 0.1233, 0.8293], ["P", 0.8815, 0.7115, 0.8779], ["O", 0.5277, 0.9968, 0.6459], ["P", 0.3408, 0.2246, 0.9269], ["O", 0.2539, 0.9137, 0.804], ["O", 0.4991, 0.2924, 0.9181], ["O", 0.9187, 0.6274, 0.8583], ["O", 0.1877, 0.3861, 0.9644], ["O", 0.6747, 0.7079, 0.6918], ["Hf", 0.8345, 0.3278, 0.6739], ["O", 0.8308, 0.6584, 0.9639], ["N", 0.6733, 0.321, 0.6469], ["N", 0.0863, 0.932, 0.6915], ["O", 0.8116, 0.6892, 0.6459], ["Hf", 0.3492, 0.5325, 0.9352], ["O", 0.2435, 0.4679, 0.694], ["O", 0.5293, 0.114, 0.7539], ["O", 0.9962, 0.3112, 0.8322], ["O", 0.3583, 0.5544, 0.7691], ["O", 0.3019, 0.7042, 0.736], ["P", 0.1306, 0.3208, 0.7066], ["O", 0.3033, 0.6183, 0.8984], ["Hf", 0.0363, 0.8153, 0.9352], ["O", 0.7542, 0.9082, 0.7991], ["O", 0.9824, 0.3064, 0.7038], ["Hf", 0.4495, 0.9434, 0.82], ["Hf", 0.2755, 0.6781, 0.6914], ["O", 0.559, 0.5947, 0.9098], ["P", 0.2778, 0.0625, 0.8141], ["N", 0.5357, 0.5168, 0.6491], ["Hf", 0.5123, 0.3143, 0.6745], ["P", 0.1333, 0.8265, 0.6783], ["P", 0.6094, 0.7114, 0.8838], ["Hf", 0.8327, 0.1023, 0.8259], ["O", 0.7731, 0.3075, 0.7622], ["O", 0.5055, 0.5097, 0.9635], ["O", 0.8569, 0.1646, 0.9594], ["P", 0.9538, 0.475, 0.9306], ["O", 0.2961, 0.3364, 0.9211], ["O", 0.2743, 0.1504, 0.7877], ["O", 0.9891, 0.4811, 0.6468], ["O", 0.7733, 0.1383, 0.906], ["O", 0.5565, 0.7652, 0.7433], ["Hf", 0.5991, 0.3279, 0.741], ["P", 0.1574, 0.3726, 0.838], ["O", 0.8504, 0.1858, 0.6447], ["O", 0.3232, 0.6676, 0.6474], ["P", 0.665, 0.6732, 0.659], ["O", 0.9986, 0.3586, 0.9201], ["N", 0.6614, 0.8609, 0.9005], ["P", 0.6431, 0.9921, 0.8905], ["O", 0.3459, 0.1936, 0.6459], ["O", 0.9665, 0.4699, 0.965], ["O", 0.0089, 0.8662, 0.8874], ["O", 0.7161, 0.3873, 0.7024], ["Hf", 0.0908, 0.0861, 0.875], ["O", 0.4261, 0.8041, 0.7861], ["P", 0.5384, 0.016, 0.6803], ["O", 0.1812, 0.3019, 0.8653], ["O", 0.8546, 0.9185, 0.7459], ["O", 0.1697, 0.2922, 0.7372], ["P", 0.3456, 0.657, 0.8652]]}, "definitions": "The barrier for holes is the channel's valence edge less the insulator's, and that for electrons is the insulator's conduction edge less the channel's. By our own rule, the glass's valence edge passes over one filled level for every 20 anions, which in oxides usually puts it 0.2 to 0.7 eV under the highest, and with nitrogen can put it further. Its conduction edge passes over up to as many empty levels that are spread over fewer than ten atoms.", "run_times": ["r²SCAN and HSE06 on the channel's crystal (8 atoms): 8 s on 16 vCPUs (Intel Xeon).", "melt, quench and vibrations of the glass with PET-MAD, 6 runs (112 atoms): 1,265 to 1,587 s each on 4 vCPUs (AMD EPYC, Intel Xeon).", "r²SCAN relaxation of the glass in the DFT code, 5 runs (112 atoms): 428 to 1,208 s each on 16 vCPUs (Intel Xeon).", "levels of the glass in the DFT code, once with HSE06 and twice with dielectric-dependent PBE0, 5 runs (112 atoms): 635 to 1,369 s each on 16 vCPUs (Intel Xeon).", "r²SCAN relaxation of the glass in the DFT code, with no result: 1,023 s on 16 vCPUs (Intel Xeon).", "melt and quench of the insulator on the channel with PET-MAD, 10 runs (275 atoms): 867 to 1,496 s each on 16 vCPUs (AMD EPYC, Intel Xeon).", "r²SCAN relaxation of the stack in the DFT code, 10 runs (371 atoms): 258 to 709 s each on 16 vCPUs (Intel Xeon)."]}